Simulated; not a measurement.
{"formula": "CaFeOSe", "space_group": "Pnma", "property": "band gap", "method": {"name": "HSE06, without phonons or spin–orbit coupling", "program": "dft", "known_error": "In our tests on 44 magnetic insulators of 3d metals, HSE06 missed the measured gap, mostly an edge of absorption, by 0.7 eV on average, and was usually too wide."}, "notes": ["HSE06's band edges were sought on its k-mesh, at points where the ground state's bands lie at or near their edges, and where its own levels pointed to a narrower gap. So a place that symmetry doesn't fix is usually taken from those bands, and is only rough.", "Excitations within a partly filled d shell can absorb light far below this gap.", "Coordinates of k are in the reciprocal axes of the conventional cell.", "The remaining notes are on the crystal's structure and ground state.", "r²SCAN can choose the wrong magnetic order, or give one to a crystal that really has none.", "r²SCAN puts the magnetic metals Cr, Fe and Co too low in energy beside many of their compounds, so this crystal's energy above the hull may be too high."], "values": {"band_gap_eV": 3.05, "gap_type": "indirect", "valence_top_at": "near k = (0.43, 0.05, 0)", "conduction_bottom_at": "Γ", "least_direct_gap_eV": 3.1, "least_direct_gap_at": "Γ"}, "measured": ["The measured optical gap is 1.83 eV, taking the gap as indirect, at room temperature, by optical absorption, on a single crystal, taken here to be of the form with space group Pnma (Han et al., arXiv:1606.08000, 2016).", "A measured optical gap includes the effect of vibrations, which usually narrow it, by as much as 1 eV in the widest gaps. The exciton's binding lowers it too, and only some calculations include that. It can lie above a calculated one where the gap is indirect or forbidden, or where it is read from a Tauc plot, which depends on the kind of transition that is assumed.", "Measured: band gap 1.83 eV (orthorhombic layered, corner-shared FeSe2O2 tetrahedra, single crystal, 300 K, single-crystal optical absorption).", "Measured on CaFeOSe (polar orthorhombic layered polymorph (Cmc21)): band gap 2.11 eV (powder, diffuse reflectance UV-visible spectroscopy)."], "structure": {"cell": {"a": 5.897, "b": 3.91, "c": 13.034}, "sites": [["Ca", "4c", 0.2467, 0.25, 0.0818], ["Fe", "4c", 0.1137, 0.25, 0.7928], ["O", "4c", 0.2995, 0.25, 0.6751], ["Se", "4c", 0.2432, 0.25, 0.4029]], "relaxed_in": "r²SCAN", "starting_structure": "a calculated one from the Materials Project"}, "ground_state": {"method": "r²SCAN", "program": "dft", "energy_above_hull_meV_per_atom": 45, "band_gap_eV": 1.35, "magnetic_order": "antiferromagnetic"}, "run_times": {"this_property": ["HSE06 single point with band energies (16 atoms, 24 k-points, bands at 6 k-points, spin-polarised): 1.9 min on 16 vCPUs (AMD EPYC)."]}}